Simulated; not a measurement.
{"formula": "Nd3Ga5O12", "space_group": "Ia-3d", "property": "elastic stiffness", "method": {"name": "r²SCAN, from the stresses under strains of about 1% with the atoms relaxed, at 0 K", "program": "our DFT code", "known_error": "In our tests of r²SCAN on semiconductors and insulators without moments, the bulk modulus was typically 6% from the measured one (167 crystals), and the shear modulus 4%, mostly too high (57)."}, "notes": ["The constants are the independent ones, in Voigt's notation.", "The first three moduli are a polycrystal's, as Hill's means of Reuss's and Voigt's bounds, and they give the sound speeds and the Debye temperature. The hydrostatic bulk modulus is a single crystal's, in the limit of zero pressure. The minimum conductivity is Cahill's estimate of what vibrations alone would carry in the same solid fully disordered, at high temperature, and isn't the crystal's.", "An elastically stable crystal can still have unstable vibrations.", "With 4f held in the core, any softening from those electrons' order or their response to a strain is left out. In our tests on 19 such crystals of trivalent lanthanides, eight of them elements, the bulk modulus was typically 4% from the measured one.", "The remaining notes are on the crystal's structure and ground state.", "Nd is calculated as trivalent, with its 4f electrons held in the core, so their moment and levels are left out. Its PAW file is pslibrary's, regenerated with an added f projector that was set by agreement with VASP.", "The gap in r²SCAN is usually too narrow, but the 4f levels that are left out, above all Pr's and Tb's, can really lie inside a wide gap, and make the real one narrower still."], "values": {"bulk_modulus_GPa": 170, "shear_modulus_GPa": 83.7, "young_modulus_GPa": 216, "poisson_ratio": 0.29, "elastically_stable": true, "elastic_constants_GPa": {"C11": 281, "C12": 114, "C44": 84.0}, "density_g_per_cm3": 6.57, "hydrostatic_bulk_modulus_GPa": 170, "bulk_modulus_bounds_GPa": [170, 170], "shear_modulus_bounds_GPa": [83.7, 83.8], "universal_anisotropy_index": 0.0, "bulk_over_shear_modulus": 2.03, "young_moduli_along_x_y_z_GPa": [215, 215, 215], "linear_compressibilities_along_x_y_z_per_TPa": [1.96, 1.96, 1.96], "longitudinal_sound_speed_km_per_s": 6.55, "transverse_sound_speed_km_per_s": 3.57, "mean_sound_speed_km_per_s": 3.98, "debye_temperature_K": 514, "minimum_lattice_thermal_conductivity_W_per_m_K": 1.4}, "measured": ["The measured hardness is 12.7 GPa, a Vickers hardness, corrected for its variation with load, by microindentation, on the (111) face of a single crystal (Sirdeshmukh et al., Bulletin of Materials Science, 2001).", "A hardness depends on the load, and on the sample's defects and grain size.", "Measured: C11 277.81 GPa (garnet, single crystal, 293 K).", "Measured: C11 277.8 GPa (garnet).", "Measured: C12 111.5 GPa (garnet).", "Measured: C44 83.85 GPa (garnet, single crystal).", "Measured: C44 83.81 GPa (garnet, single crystal, 293 K).", "Measured: C44 83.8 GPa (garnet).", "Measured: Debye temperature 513.4 K (garnet).", "Measured: Debye temperature 512.2 K (garnet, cubic, 293 K, from elastic constants, Hill average of single-crystal constants, ultrasonic pulse).", "Measured: Poisson's ratio 0.286 (garnet, 293 K, Hill average of single-crystal elastic constants, ultrasonic pulse).", "Measured: Poisson's ratio 0.286 (garnet, cubic, 293 K, Hill average of single-crystal constants, ultrasonic pulse).", "Measured: bulk modulus 166.97 GPa (garnet, cubic, 293 K, adiabatic, from single-crystal elastic constants, ultrasonic pulse).", "Measured: density 6.614 g/cm³ (garnet, cubic, 293 K, X-ray).", "Measured: density 6.57 g/cm³ (garnet).", "Measured: longitudinal speed of sound 6.487 km/s (garnet, 293 K, Hill average of single-crystal elastic constants, ultrasonic pulse).", "Measured: longitudinal speed of sound 6.487 km/s (garnet, cubic, 293 K, Hill average of single-crystal constants, ultrasonic pulse).", "Measured: shear modulus 83.54 GPa (garnet, 293 K, Hill average of single-crystal elastic constants, ultrasonic pulse).", "Measured: shear modulus 83.54 GPa (garnet, cubic, 293 K, Hill average of single-crystal constants, ultrasonic pulse).", "Measured: transverse speed of sound 3.554 km/s (garnet, 293 K, Hill average of single-crystal elastic constants, ultrasonic pulse).", "Measured: transverse speed of sound 3.554 km/s (garnet, cubic, 293 K, Hill average of single-crystal constants, ultrasonic pulse)."], "structure": {"cell": {"a": 12.53}, "sites": [["Nd", "24c", 0.125, 0, 0.25], ["Ga", "16a", 0, 0, 0], ["Ga", "24d", 0.375, 0, 0.25], ["O", "96h", 0.0304, 0.0519, 0.6483]], "relaxed_in": "r²SCAN", "starting_structure": "a calculated one from the Materials Project"}, "ground_state": {"method": "r²SCAN", "program": "our DFT code", "energy_above_hull_meV_per_atom": 0, "magnetic_order_without_4f_moments": "none"}, "run_times": {"this_property": ["Our DFT code, r²SCAN relaxation in a fixed cell for the elastic constants, 2 runs (80 atoms, 3×3×3 k-mesh, 4 steps): 81 s to 1.9 min each on 16 vCPUs (Intel Xeon)."]}}